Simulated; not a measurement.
{"formula": "NbRu2Zn", "space_group": "P4/mmm", "property": "optical response and colour of a metal", "method": {"name": "r²SCAN", "program": "dft", "known_error": "In our tests on 21 metals, its reflectance near 633 nm missed the measured one by 4 percentage points in the median, but by 19 to 28 in copper, TiN and AuAl₂, and in an earlier test by 38 in VN."}, "notes": ["The spectrum is that of independent particles, without local fields or spin–orbit coupling. The free electrons' damping isn't calculated, but taken as 0.1 eV. The transitions between bands are smeared by 0.1 eV, and their lifetimes, which would smooth peaks and dips, are left out.", "A reflectance is a flat surface's at normal incidence, and the colour is that of its mirror reflection in daylight. They and ε are means over polarisations. The film is free-standing and has that mean ε, and the sunlight is AM1.5G. The sphere is far smaller than the wavelength, and a value for a range is a mean over photon energy.", "The lowest plasmon is taken as the first energy at which ε₁ rises through zero with an ε₂ under 2, or under 5 if that zero is sharp. The strongest peak of energy loss can lie far higher. Over 8 eV ε₁ often grazes zero, so the plasmon can be many eV wide, and another zero could have counted. Its energy hasn't been tested against measurement."], "structure": {"cell": {"a": 3.135, "c": 5.92}, "sites": [["Nb", "1a", 0, 0, 0], ["Ru", "2h", 0.5, 0.5, 0.2566], ["Zn", "1b", 0, 0, 0.5]], "relaxed_in": "r²SCAN", "starting_structure": "a calculated one from the Open Quantum Materials Database"}, "values": {"unscreened_plasma_energy_of_free_electrons_eV": 4.82, "least_unscreened_plasma_energy_over_polarisations_eV": 3.65, "polarisation_of_plasmon_and_onset": "across c", "lowest_plasmon_eV": 12.82, "interband_onset_eV": null, "reflectance_percent": {"450 nm": 57, "550 nm": 56, "633 nm": 53, "650 nm": 52}, "permittivity_at_633_nm": {"ε1": 19, "ε2": 26}, "interband_ε2": {"0.5 eV": 45, "0.75 eV": 19, "1 eV": 13, "1.25 eV": 20, "1.5 eV": 23, "2 eV": 27, "3 eV": 27, "5 eV": 13}, "colour_CIELAB": {"L*": 80, "a*": -1, "b*": -1, "C*": 2}, "sunlight_absorbed_by_an_opaque_piece_percent": 44, "daylight_through_a_10_nm_film_percent": 13, "width_of_hyperbolic_range_eV": 0.0, "absorption_of_a_small_sphere_in_water_um2_per_um3": {"400 to 700 nm": 7.6, "700 to 1350 nm": 4.6}, "mean_interband_ε2_from_800_to_2500_nm": 21}, "ground_state": {"method": "r²SCAN", "program": "dft", "energy_above_hull_meV_per_atom": 0, "magnetic_order": "none"}, "notes_on_the_results": {"notes": ["The free electrons' plasma energy is 4.82 eV (5.3 across c and 3.7 along c). The plasmon is given for light polarised across c, where the crystal conducts best. That polarisation's ε₁ first rises through zero at 1.02 eV, but with an ε₂ of 14 that is too damped to count as a plasmon. The lowest zero that is sharp, or has little loss, is the plasmon at 12.82 eV.", "Up to 8 eV, the mean ε₂ of the transitions between bands has a local peak of 31 at 2.4 eV. For light polarised across c, the ε₂ of the transitions between bands is already over 1 at 0.3 eV, the lowest energy that is looked at, so no onset is given. A clear window, in which it stays under 1 just above the plasmon, is looked for only where the plasmon lies under 5 eV.", "At 633 nm, depending on the polarisation, it reflects 51% across c and 56% along c, a contrast of 5 points.", "Between 0.5 and 5 eV, a small sphere of it in water absorbs with its most prominent peak at 0.98 eV, where its cross-section for each volume is 6.1 μm² per μm³ and ε is −3.6 + 14i for the polarisation that absorbs most. By 5 eV that cross-section has risen further, to 42. The sphere's plasmon needs ε₁ near −3.5 and a small ε₂.", "From 2.94 eV to 3.42 eV, ε₁ is negative for one polarisation and positive for another, and that is the widest of several such stretches. But to count as hyperbolic it has to be larger in size than ε₂ in both, and no such range is 0.05 eV wide. Within that stretch it comes nearest at 3.31 eV, where ε is −1.5 + 21i across c and 1.7 + 21i along c."]}, "run_times": {"this_property": ["r²SCAN single point with independent-particle optics (4 atoms, 980 k-points, 34 empty bands, k·p interpolation between the k-points): 9.6 min on 4 vCPUs (AMD EPYC)."]}}